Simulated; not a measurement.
{"formula": "KV3O8", "space_group": "P2_1/m", "property": "effective masses", "method": {"name": "r²SCAN without spin–orbit coupling or phonons, as the bare bands' conductivity masses, averaged over each edge's carriers at 300 K", "program": "The DFT code and BoltzTraP2 26.3.1"}, "notes": ["A carrier's mass is the harmonic mean over directions.", "The distance to the next band is the least at one k-point, among the states within 0.1 eV of the edge.", "Values are capped at 50 mₑ. A heavier mass is only rough, and the interpolation's noise can make it far too light.", "Coordinates of k are in the reciprocal axes of the conventional cell.", "The remaining notes are on the crystal's structure and ground state.", "In our tests on thirteen oxides of pentavalent V, the gap in r²SCAN was from 13% narrower than the measured one to 30% wider, and more often wider."], "caution": "Some of these results are doubtful; see the notes after them.", "values": {"electron_mass_mₑ": 3.3, "electron_masses_by_direction_mₑ": {"along b": 1.9, "along a": 2.5, "normal to the ab plane": "over 50"}, "electron_density_of_states_mass_mₑ": 4.5, "effective_density_of_conduction_states_at_300_K_per_cm3": 2.4e+20, "conduction_bottom_at": "zone-boundary point k = (0.5, 0, −0.5)", "distance_to_the_next_conduction_band_eV": 0.31, "hole_mass_mₑ": 7.6, "hole_masses_by_direction_mₑ": {"along b": 5.0, "at 2° from a": 6.4, "at 2° from the normal to the ab plane": 26}, "hole_density_of_states_mass_mₑ": 7.2, "effective_density_of_valence_states_at_300_K_per_cm3": 4.8e+20, "valence_top_at": "Γ", "distance_to_the_next_valence_band_eV": 0.0}, "structure": {"cell": {"a": 5.001, "b": 8.396, "c": 7.702, "beta": 98.37}, "sites": [["K", "2e", 0.0387, 0.25, 0.4395], ["V", "2e", 0.0735, 0.25, 0.9268], ["V", "4f", 0.4463, 0.5543, 0.1879], ["O", "2e", 0.4068, 0.25, 0.739], ["O", "2e", 0.8901, 0.25, 0.0789], ["O", "4f", 0.1226, 0.6003, 0.2319], ["O", "4f", 0.3179, 0.0877, 0.9942], ["O", "4f", 0.4205, 0.5652, 0.6638]], "relaxed_in": "r²SCAN", "starting_structure": "a calculated one from the Materials Project"}, "ground_state": {"method": "r²SCAN", "program": "dft", "energy_above_hull_meV_per_atom": 0, "magnetic_order": "none"}, "notes_on_the_results": {"notes": ["Electrons, whose edge lies at the zone-boundary point k = (0.5, 0, −0.5): 1.95 mₑ along b, 2.50 along a and 180 normal to the ab plane, with a harmonic mean of 3.27. Their density-of-states mass, with all bands and valleys, is 4.52 mₑ. At the edge's own wavevector, the next band lies 0.57 eV higher. Among the states within 0.1 eV of the edge, that vertical distance falls to about 0.31 eV."], "on_the_method": {"known_error": "We have no test on bands as narrow as its electrons' and holes', whose masses depend strongly on the functional, and whose real carriers often hop as small polarons."}}, "run_times": {"this_property": ["r²SCAN single point with band energies, 5 runs (24 atoms, 36 k-points): from 12 s (bands at 63 k-points) to 40 s (bands at 320 k-points) on 16 vCPUs (AMD EPYC), summing to 2.4 min.", "r²SCAN single point with band energies (24 atoms, 36 k-points, bands at 1 k-point): 13 s on 4 vCPUs (AMD EPYC).", "BoltzTraP2, band interpolation and Boltzmann transport (24 atoms, 7 bands, 542 irreducible k-points): 9 s on 4 vCPUs (Intel Xeon).", "Together these used 39 vCPU-minutes."]}}